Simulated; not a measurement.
{"formula": "CdZnS2", "space_group": "I-42d", "property": "Seebeck coefficient against doping and temperature", "of": {"carriers": "holes"}, "method": {"name": "Boltzmann equation at a constant relaxation time, on r²SCAN's bands with spin–orbit coupling", "program": "The DFT code and BoltzTraP2 26.3.1", "known_error": "In our only tests with gaps over 1 eV in r²SCAN, on three oxides and TiCoSb, whose gaps reach 2.2 eV, it fell short of all 14 measured coefficients, typically by a third."}, "notes": ["BoltzTraP2 interpolated the bands from 197 k-points that symmetry leaves distinct, and misses further points near the edges by about 1 meV.", "Each mass is that of one parabolic band with as many holes and the same conductivity or Seebeck coefficient.", "The values without an axis are for grains of all orientations side by side.", "While one sign of carrier conducts, the coefficient depends on how the relaxation time changes with energy, and not on its length. The second set of values has scattering in proportion to the density of states, which in doped crystals missed measurements by more, nearly always falling short, and sometimes had the wrong sign.", "Doping only moves the Fermi level in the static crystal's bands, which is crude at 10²¹ per cm³. Phonon drag and polarons are left out, and whether the crystal can be so doped or so heated isn't calculated.", "The remaining notes are on the crystal's structure and ground state.", "The gap in r²SCAN is typically 20 to 30% too narrow, by our tests."], "caution": "Some of these results are doubtful; see the notes after them.", "values": {"net_doping_per_cm3": [1e+18, 1e+19, 1e+20, 1e+21], "seebeck_coefficient_microvolt_per_K": {"300 K": [584, 388, 207, 69], "600 K": [690, 492, 298, 125], "900 K": [745, 547, 350, 166]}, "seebeck_coefficient_with_scattering_by_density_of_states_microvolt_per_K": {"300 K": [477, 286, 137, 44], "600 K": [614, 417, 232, 85], "900 K": [680, 482, 289, 119]}, "seebeck_coefficient_by_axis_microvolt_per_K": {"a": {"300 K": [585, 389, 208, 69], "600 K": [690, 492, 298, 125], "900 K": [745, 547, 350, 166]}, "c": {"300 K": [581, 386, 206, 70], "600 K": [689, 491, 297, 125], "900 K": [745, 547, 350, 166]}}, "conductivity_over_relaxation_time_1e18_per_ohm_m_s": {"300 K": [0.03, 0.3, 3.0, 30], "600 K": [0.03, 0.3, 3.0, 30], "900 K": [0.03, 0.3, 3.0, 29]}, "conductivity_over_relaxation_time_by_axis_1e18_per_ohm_m_s": {"a": {"300 K": [0.03, 0.3, 3.0, 30], "600 K": [0.03, 0.3, 3.0, 30], "900 K": [0.029, 0.29, 2.9, 29]}, "c": {"300 K": [0.031, 0.31, 3.1, 31], "600 K": [0.031, 0.31, 3.1, 30], "900 K": [0.03, 0.3, 3.0, 30]}}, "fermi_level_below_the_valence_band_top_eV": {"300 K": [-0.1, -0.03, 0.04, 0.18], "600 K": [-0.26, -0.14, -0.02, 0.16], "900 K": [-0.45, -0.28, -0.09, 0.14]}, "conductivity_mass_in_electron_masses": {"300 K": [0.93, 0.93, 0.94, 0.93], "600 K": [0.94, 0.94, 0.94, 0.94], "900 K": [0.95, 0.95, 0.95, 0.97]}, "seebeck_mass_in_electron_masses": {"300 K": [2.0, 2.0, 2.2, 2.4], "600 K": [2.3, 2.3, 2.3, 2.4], "900 K": [2.3, 2.3, 2.3, 2.4]}, "highest_power_factor_over_relaxation_time_1e10_W_per_m_K2_s": {"300 K": 17, "600 K": 47, "900 K": 80}, "doping_at_that_power_factor_per_cm3": {"300 K": 4e+20, "600 K": 9e+20, "900 K": 1e+21}, "seebeck_coefficient_at_that_power_factor_microvolt_per_K": {"300 K": 115, "600 K": 130, "900 K": 166}, "gap_of_these_bands_eV": 1.97}, "structure": {"cell": {"a": 5.661, "c": 11.116}, "sites": [["Cd", "4a", 0, 0, 0], ["Zn", "4b", 0, 0, 0.5], ["S", "8d", 0.2803, 0.25, 0.125]], "relaxed_in": "r²SCAN", "starting_structure": "a calculated one from the Alexandria database"}, "ground_state": {"method": "r²SCAN", "program": "dft", "energy_above_hull_meV_per_atom": 8, "magnetic_order": "none"}, "notes_on_the_results": {"notes": ["The bands have a gap of 1.97 eV, against a gap of 1.98 eV without spin–orbit coupling.", "Within 0.3 eV of their top, the valence bands have maxima at Γ (one valley), at Γ (one valley, 0.02 eV lower) and at Γ (one valley, 0.06 eV lower).", "The highest power factor is sought among the dopings of 10¹⁷ to 10²¹ per cm³ that give the coefficient the carriers' own sign, and leave the Fermi level within 0.5 eV of the gap. At 900 K it is still rising at one of those limits."]}, "run_times": {"this_property": ["r²SCAN+SOC single point with band energies, 3 runs (8 atoms, 75 k-points): from 10 s (bands at 30 k-points) to 20 s (bands at 94 k-points) on 16 vCPUs (AMD EPYC), summing to 48 s.", "r²SCAN+SOC single point with band energies (8 atoms, 75 k-points, bands at 3 k-points): 12 s on 4 vCPUs (AMD EPYC).", "BoltzTraP2, band interpolation and Boltzmann transport (8 atoms, 14 bands, 197 irreducible k-points): 12 s on 4 vCPUs (AMD EPYC).", "BoltzTraP2, band interpolation and search for valleys (8 atoms, 14 bands, 197 irreducible k-points): 9 s on 4 vCPUs (AMD EPYC).", "Together these used 15 vCPU-minutes."]}}